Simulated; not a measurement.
{"material": "amorphous SiO₂/largely crystalline HfO₂ with an oxide layer of 50% Dy and 50% Sm", "family": "dipole layers between amorphous silica and largely crystalline hafnia", "design": {"dopant": "Dy", "codopant": "Sm", "share": 50}, "added_cations_1e14_per_cm2": {"Dy": 3.63, "Sm": 3.63}, "method": "Learned potentials made this structure. NEP89 quenched the two films, and PET-MAD relaxed them, and then, with every mass set to 25 u, melted the middle of the stack at 5000 K, held it at 3200 K for 4.5 ps, cooled it to 1400 K in 9 ps and then to 100 K, and relaxed it. r²SCAN in our DFT code at 500 eV (PAW, Γ point, dipole correction) then relaxed it for up to 12 steps, towards 0.12 eV/Å. Atoms tagged 0 stayed where the potentials put them, and those tagged 2 moved as one body. The undoped stacks' and crystalline oxides' values were calculated beforehand in our DFT code, with the same PAW files. A threshold shift is the vacuum step of a blank, which is the same stack with a layer of HfO₂, less this stack's. The learned potential is poor for open 4f shells, so it melted Y in place of Dy, and only the DFT relaxation tells the two apart. There Dy is trivalent, with its 4f electrons held in the core, so their levels are left out of the gap. The learned potential is poor for open 4f shells, so it melted Y in place of Sm, and only the DFT relaxation tells the two apart. There Sm is trivalent, with its 4f electrons held in the core, so their levels are left out of the gap.", "check_against_measurements": "This method missed its check: for six elements, differences between mean shifts were 0.32 V off, where 0.25 was allowed and predicting no change gives 0.44. That supports a large change's direction, and not its size. The other quantities are unchecked. Measured with Dy alone, in other stacks: about −0.25 V from a 1 nm cap, of which an unknown share reached the interface (Van Elshocht et al., Journal of Vacuum Science and Technology B 27, 209, 2009). No measured shift was compared for Sm.", "limits": "There is no silicon channel, gate metal or fixed charge, and the layer was put at the interface by hand. The potentials have no explicit long-range electrostatics. PET-MAD's energies favour large dipoles more than r²SCAN's do, so it probably exaggerates differences between layers. The slab's free faces can set its gap. The melt's height is fixed by an assumed volume for each oxide, which the added thickness mostly repeats.", "note": "This is one small glass. Its step scatters from glass to glass by 0.6 to 1.2 V, depending on the layer, so only the mean of many is a prediction. A state's shares are as our DFT code divides it among the atoms, and another division would give other shares.", "caution": "Some of these results are doubtful; see the notes after them.", "zero_of_the_shifts": "The blank only adds HfO₂ to HfO₂, which should shift nothing, yet its vacuum step lies 0.26 ± 0.05 V from that of the stack with no layer, for an unknown cause. So the zero of these shifts is unsure by about that much, and those from the blank were mostly more negative than the measured ones.", "threshold_shift_of_all_cells_V": {"mean": -0.524, "standard_error": 0.077, "cells": 128, "mean_from_the_stack_with_no_layer": -0.259}, "r2SCAN": {"vacuum_step_hafnia_less_silica_eV": -0.569, "slab_gap_eV": 4.032, "highest_filled_state_shares": {"Si": 0.01, "O": 0.94, "Hf": 0.02, "Sm": 0.0, "Dy": 0.02}, "lowest_empty_state_shares": {"Si": 0.0, "O": 0.46, "Hf": 0.52, "Sm": 0.01, "Dy": 0.0}, "threshold_shift_V": -1.573, "largest_force_left_eV_per_angstrom": 0.176, "dopants": {"Dy": {"effective_coordination_number": 5.34, "oxygen_bond_angstrom": 2.265, "share_of_its_oxygens_on_Si": 0.6, "share_of_its_oxygens_on_Hf": 0.45}, "Sm": {"effective_coordination_number": 5.02, "oxygen_bond_angstrom": 2.323, "share_of_its_oxygens_on_Si": 0.55, "share_of_its_oxygens_on_Hf": 0.4}}, "Si_O_Si_bridges": 38, "oxygens_on_one_Si": 20, "O_O_bonds": 0}, "structure_from_the_learned_potentials": {"cell_angstrom": [10.5, 10.5, 30.0], "elements": "Si Si O O O Si O Si Si O O Si O O Si O O O O O O Si O O Si Si Si Si O O O Si O O O O Si O Si O O O O O Si O O O Si O O Si O Si O O Si O O O Si O Si O O O O O Si O Si O Hf O Hf O O O O O O O O O Hf Hf Hf Hf O O O O O O O Hf Hf Hf O O O O O Hf Hf O O O O Hf O Hf O O O Hf O Hf Hf O Hf O O Hf O O O O Hf Hf Hf O Hf O O O O O Hf O Hf O O O O O O Sm Dy O O O O Dy Sm Dy O O O O Sm O Dy Sm", "tags": "11010011101110000100101101000010011000100000001101111100010111110011101111111111112121212122211211222122222122221212212212121221212111212111122211111111111111111111", "positions_angstrom": [[2.117, 2.86, 14.708], [5.723, 7.509, 9.812], [6.332, 1.3, 5.484], [5.834, 3.284, 14.123], [5.314, 8.679, 8.692], [4.929, 1.329, 6.338], [4.413, 1.518, 12.512], [7.909, 4.399, 10.8], [1.536, 0.324, 13.161], [9.841, 3.925, 7.212], [6.534, 5.025, 11.337], [7.02, 0.288, 15.736], [0.873, 3.73, 11.785], [1.359, 10.039, 5.731], [8.41, 9.022, 7.679], [3.289, 8.158, 5.911], [5.456, 6.79, 6.708], [8.294, 3.212, 11.816], [3.045, 9.826, 7.924], [9.927, 9.384, 7.25], [4.39, 6.654, 10.329], [8.284, 3.799, 7.673], [2.893, 2.47, 10.518], [10.42, 0.265, 13.142], [10.483, 0.13, 6.376], [9.403, 6.58, 12.029], [7.74, 1.018, 6.259], [6.879, 6.454, 7.402], [4.402, 2.863, 6.418], [0.426, 1.409, 7.246], [0.398, 6.47, 12.63], [3.821, 6.833, 6.69], [3.861, 0.31, 5.648], [5.807, 0.801, 14.763], [3.307, 2.636, 17.971], [8.003, 7.577, 7.074], [0.567, 2.962, 7.638], [3.082, 6.84, 8.169], [1.599, 3.473, 10.401], [7.867, 2.301, 7.245], [8.279, 9.181, 9.271], [9.19, 0.723, 5.505], [6.716, 6.516, 9.021], [3.444, 5.372, 6.064], [4.472, 10.071, 8.697], [1.948, 3.514, 7.063], [6.374, 10.428, 17.192], [4.289, 0.155, 10.2], [2.856, 9.693, 6.294], [9.106, 5.543, 10.87], [7.51, 9.339, 15.211], [3.441, 5.776, 9.328], [6.537, 8.193, 11.012], [6.357, 0.26, 18.773], [8.104, 3.951, 9.265], [0.556, 2.949, 9.256], [3.469, 4.04, 7.014], [8.457, 6.508, 13.367], [7.447, 10.14, 7.041], [1.867, 0.164, 19.328], [4.979, 1.941, 13.975], [2.207, 0.205, 11.688], [3.772, 6.606, 15.168], [1.862, 4.371, 14.3], [3.98, 4.497, 8.519], [5.157, 0.792, 7.872], [2.281, 5.073, 10.264], [7.946, 10.217, 11.909], [3.477, 1.105, 11.226], [7.414, 4.981, 6.977], [7.962, 9.045, 10.861], [9.206, 8.108, 11.483], [9.257, 5.779, 18.037], [4.266, 5.885, 13.741], [8.207, 0.6, 20.747], [6.224, 5.546, 15.707], [9.226, 2.516, 20.781], [7.284, 1.587, 19.172], [6.0, 5.532, 20.253], [10.01, 0.027, 20.373], [2.701, 8.173, 20.5], [5.741, 2.949, 20.851], [2.364, 9.645, 24.507], [5.685, 3.719, 18.369], [2.362, 2.96, 22.981], [9.6, 2.715, 16.569], [5.861, 8.209, 22.987], [7.541, 7.1, 20.357], [4.112, 6.806, 22.501], [4.83, 0.284, 19.264], [9.363, 9.641, 24.512], [7.611, 9.328, 22.694], [2.361, 1.584, 24.454], [9.214, 8.082, 20.916], [10.477, 8.249, 14.949], [4.114, 0.295, 24.079], [0.626, 1.733, 20.272], [1.899, 1.149, 17.462], [2.362, 6.835, 24.457], [0.612, 9.328, 22.691], [0.615, 6.807, 22.5], [9.567, 3.65, 14.796], [0.612, 4.078, 22.689], [5.862, 2.961, 22.982], [7.613, 0.294, 24.08], [2.36, 4.393, 24.508], [7.61, 6.808, 22.501], [8.491, 3.853, 17.776], [4.111, 1.557, 22.498], [7.612, 5.544, 24.08], [0.614, 1.556, 22.496], [9.362, 2.96, 22.981], [3.501, 5.519, 16.442], [5.863, 4.389, 24.51], [3.183, 10.17, 16.984], [4.112, 5.544, 24.082], [7.613, 1.556, 22.497], [4.398, 6.737, 20.358], [0.613, 5.544, 24.079], [9.363, 6.831, 24.454], [1.653, 8.943, 15.789], [4.112, 4.079, 22.693], [2.042, 7.95, 17.662], [9.362, 8.21, 22.985], [3.229, 5.195, 19.433], [4.115, 9.331, 22.69], [9.362, 1.58, 24.45], [2.321, 2.774, 20.749], [2.363, 8.211, 22.984], [3.521, 9.319, 18.759], [0.613, 0.295, 24.077], [5.829, 8.039, 20.962], [4.014, 3.293, 19.683], [0.256, 2.19, 18.351], [5.862, 9.638, 24.516], [0.579, 10.396, 16.616], [9.363, 4.391, 24.509], [4.672, 7.708, 18.61], [7.203, 3.766, 19.661], [1.213, 2.441, 15.965], [2.011, 5.964, 17.925], [5.863, 1.579, 24.449], [7.613, 4.079, 22.691], [5.859, 6.83, 24.456], [0.374, 6.547, 19.036], [4.659, 7.84, 15.616], [8.503, 5.293, 19.955], [6.452, 5.27, 13.49], [5.032, 3.926, 16.365], [0.498, 5.076, 16.945], [8.224, 1.373, 15.924], [1.674, 1.943, 13.455], [2.216, 7.016, 14.801], [10.362, 5.976, 14.912], [9.016, 9.151, 13.648], [2.321, 5.588, 12.639], [8.764, 6.46, 16.239], [3.685, 2.408, 14.979], [7.804, 7.256, 18.4], [7.252, 9.72, 19.644], [0.574, 8.547, 19.946], [2.336, 9.962, 14.209], [6.68, 7.509, 16.515], [9.859, 2.524, 12.935]]}, "structure_after_r2SCAN": {"cell_angstrom": [10.5, 10.5, 30.0], "elements": "Si Si O O O Si O Si Si O O Si O O Si O O O O O O Si O O Si Si Si Si O O O Si O O O O Si O Si O O O O O Si O O O Si O O Si O Si O O Si O O O Si O Si O O O O O Si O Si O Hf O Hf O O O O O O O O O Hf Hf Hf Hf O O O O O O O Hf Hf Hf O O O O O Hf Hf O O O O Hf O Hf O O O Hf O Hf Hf O Hf O O Hf O O O O Hf Hf Hf O Hf O O O O O Hf O Hf O O O O O O Sm Dy O O O O Dy Sm Dy O O O O Sm O Dy Sm", "tags": "11010011101110000100101101000010011000100000001101111100010111110011101111111111112121212122211211222122222122221212212212121221212111212111122211111111111111111111", "positions_angstrom": [[1.947, 2.616, 14.681], [5.747, 7.53, 9.842], [6.332, 1.3, 5.484], [5.828, 2.885, 14.273], [5.314, 8.679, 8.692], [4.929, 1.329, 6.338], [4.35, 1.384, 12.508], [7.862, 4.552, 10.754], [1.537, 0.022, 13.109], [9.841, 3.925, 7.212], [6.514, 5.236, 11.296], [6.776, -0.222, 15.664], [0.78, 3.566, 11.774], [1.359, 10.039, 5.731], [8.41, 9.022, 7.679], [3.289, 8.158, 5.911], [5.456, 6.79, 6.708], [8.129, 3.461, 11.935], [3.045, 9.826, 7.924], [9.927, 9.384, 7.25], [4.394, 6.673, 10.32], [8.284, 3.799, 7.673], [2.875, 2.423, 10.535], [10.457, -0.203, 13.06], [10.483, 0.13, 6.376], [9.461, 6.572, 11.959], [7.74, 1.018, 6.259], [6.879, 6.454, 7.402], [4.402, 2.863, 6.418], [0.426, 1.409, 7.246], [0.46, 6.476, 12.53], [3.821, 6.833, 6.69], [3.861, 0.31, 5.648], [5.556, 0.385, 14.763], [3.273, 2.256, 17.923], [8.003, 7.577, 7.074], [0.567, 2.962, 7.638], [3.082, 6.84, 8.169], [1.582, 3.431, 10.423], [7.867, 2.301, 7.245], [8.279, 9.181, 9.271], [9.19, 0.723, 5.505], [6.716, 6.516, 9.021], [3.444, 5.372, 6.064], [4.472, 10.071, 8.697], [1.948, 3.514, 7.063], [6.232, 9.98, 17.169], [4.297, 0.144, 10.188], [2.856, 9.693, 6.294], [9.124, 5.615, 10.741], [7.156, 8.792, 15.15], [3.442, 5.777, 9.344], [6.538, 8.324, 11.004], [6.264, -0.178, 18.747], [8.104, 3.951, 9.265], [0.556, 2.949, 9.256], [3.469, 4.04, 7.014], [8.578, 6.346, 13.328], [7.447, 10.14, 7.041], [1.804, -0.261, 19.26], [4.857, 1.64, 14.02], [2.176, 0.091, 11.611], [3.755, 6.223, 15.15], [1.722, 4.118, 14.229], [3.98, 4.497, 8.519], [5.157, 0.792, 7.872], [2.286, 5.024, 10.278], [8.087, 10.435, 11.805], [3.427, 1.032, 11.206], [7.414, 4.981, 6.977], [7.986, 9.15, 10.882], [9.12, 8.125, 11.562], [9.171, 5.259, 17.861], [4.287, 5.528, 13.738], [8.132, 0.1, 20.708], [5.973, 5.274, 15.756], [9.147, 2.02, 20.742], [7.245, 1.112, 19.099], [5.926, 5.02, 20.198], [9.926, -0.444, 20.33], [2.697, 7.7, 20.465], [5.694, 2.451, 20.808], [2.31, 9.123, 24.472], [5.647, 3.234, 18.316], [2.308, 2.439, 22.947], [9.516, 2.061, 16.411], [5.807, 7.688, 22.952], [7.516, 6.525, 20.31], [4.058, 6.284, 22.466], [4.745, -0.118, 19.254], [9.309, 9.119, 24.477], [7.557, 8.806, 22.66], [2.307, 1.063, 24.419], [9.118, 7.579, 20.893], [10.515, 7.839, 15.182], [4.06, -0.226, 24.044], [0.554, 1.254, 20.223], [1.87, 0.809, 17.408], [2.308, 6.313, 24.422], [0.558, 8.806, 22.657], [0.561, 6.285, 22.466], [9.457, 2.998, 14.671], [0.558, 3.556, 22.654], [5.808, 2.44, 22.947], [7.559, -0.228, 24.045], [2.306, 3.871, 24.473], [7.556, 6.286, 22.466], [8.49, 3.3, 17.58], [4.057, 1.035, 22.463], [7.558, 5.023, 24.046], [0.56, 1.034, 22.461], [9.308, 2.439, 22.946], [3.357, 5.155, 16.396], [5.809, 3.868, 24.476], [3.149, 9.79, 16.973], [4.058, 5.023, 24.048], [7.559, 1.035, 22.462], [4.363, 6.288, 20.316], [0.559, 5.022, 24.045], [9.308, 6.31, 24.42], [1.836, 8.592, 15.714], [4.058, 3.557, 22.659], [1.952, 7.584, 17.678], [9.308, 7.689, 22.951], [3.182, 4.764, 19.386], [4.061, 8.809, 22.656], [9.308, 1.059, 24.415], [2.268, 2.296, 20.7], [2.309, 7.689, 22.95], [3.451, 8.899, 18.746], [0.559, -0.226, 24.043], [5.82, 7.522, 20.925], [3.964, 2.862, 19.668], [0.169, 1.668, 18.302], [5.808, 9.117, 24.481], [0.651, 10.181, 16.275], [9.309, 3.869, 24.474], [4.664, 7.309, 18.563], [7.148, 3.235, 19.602], [1.165, 2.249, 16.029], [1.919, 5.582, 17.912], [5.809, 1.057, 24.414], [7.559, 3.557, 22.657], [5.805, 6.308, 24.422], [0.273, 6.008, 18.996], [4.407, 7.567, 15.71], [8.451, 4.75, 19.812], [6.641, 4.871, 13.53], [4.882, 3.56, 16.371], [0.463, 4.815, 16.803], [8.126, 0.69, 15.717], [1.494, 1.634, 13.485], [2.224, 6.689, 14.66], [10.346, 5.647, 14.828], [9.046, 8.814, 13.92], [2.327, 5.442, 12.667], [8.593, 5.934, 16.081], [3.535, 2.155, 14.936], [7.815, 6.795, 18.36], [7.144, 9.263, 19.595], [0.502, 8.059, 19.881], [2.402, 9.608, 14.064], [6.458, 7.149, 16.633], [9.614, 2.034, 12.641]]}, "notes_on_the_results": {"known_limit": "Where our DFT code holds a lanthanide's 4f shell in the core, it uses pslibrary's PAW files with an added f projector. That projector was set by agreement with VASP, so a repeat in VASP isn't wholly independent. "}, "run_times": ["melt and quench of 2 cells with the learned potential PET-MAD, 64 runs (164 atoms): 3,714 to 6,602 s each on 4 vCPUs (AMD EPYC).", "r²SCAN relaxation in our DFT code, 128 runs (164 atoms): 125 to 1,239 s each on 16 vCPUs (AMD EPYC, Intel Xeon).", "HSE06 single point in our DFT code, 4 runs (164 atoms): 522 to 854 s each on 16 vCPUs (AMD EPYC, Intel Xeon)."]}